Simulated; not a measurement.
{"formula": "EuAs2O6", "space_group": "P-31m", "property": "magnetic ordering temperature, exchange couplings and magnons", "method": {"name": "r²SCAN+U (U = 5.4 eV on Eu) linear response, with a classical Monte Carlo", "program": "The DFT code and UppASD 6.0.2"}, "notes": ["These values belong to the calculated collinear order, which may well not be the real one, and another order would have others.", "The spins are turned slightly, with all the electrons free to relax, and the energy is mapped on E = −Σ J e·e over pairs of unit vectors, so a positive J favours parallel spins.", "The Curie–Weiss temperature is much rougher than an ordering temperature, and can have the wrong sign where couplings compete.", "A coupling's neighbours are the number of such pairs that an atom of its first site has, on average.", "The remaining notes are on the crystal's structure and ground state.", "r²SCAN can make the volume of a compound of divalent Eu 5% too small.", "Going by its formulas, the lowest mixture of competing phases holds more trivalent Eu than the crystal does. r²SCAN binds that ion too weakly, and so puts the crystal too low against that mixture, by up to about 70 meV per atom.", "r²SCAN can choose the wrong magnetic order in a metal."], "caution": "The crystal's structure or ground state is in some doubt; see the notes after the results.", "structure": {"cell": {"a": 4.901, "c": 5.372}, "sites": [["Eu", "1a", 0, 0, 0], ["As", "2d", "1/3", "2/3", 0.5], ["O", "6k", 0.3822, 0, 0.3062]], "relaxed_in": "r²SCAN", "starting_structure": "a calculated one from the Open Quantum Materials Database"}, "values": {"curie_temperature_K": 0.47, "mean_field_temperature_K": 0.57, "curie_weiss_temperature_K": 0.57, "model_keeps_the_order": true, "magnon_bandwidth_meV": 0.08, "spin_wave_stiffness_meV_Å2": 0.31, "exchange_stiffness_pJ_per_m": 0.01, "mean_spins_with_what_they_induce_μB": {"Eu": 7.0}, "chief_couplings": [{"pair": "Eu–Eu", "distance_Å": 4.9, "neighbours": 6, "J_meV": 0.01}, {"pair": "Eu–Eu", "distance_Å": 7.27, "neighbours": 12, "J_meV": 0.01}]}, "ground_state": {"method": "r²SCAN", "program": "dft", "energy_above_hull_meV_per_atom": 48, "magnetic_order": "ferromagnetic", "kind_of_order_is_decided_in_this_method": false}, "notes_on_the_results": {"notes": ["Europium's couplings are weak, so they can be sensitive to the PAW data, to the U, and to the orbitals on which that acts, which here are orthogonalised pseudo-atomic ones.", "In this calculation it is an insulator.", "All of one atom's couplings add up to: Eu +0.15 meV. The model fades them out between 7 and 14 Å, and each sum is of the faded ones, though the chief couplings are given whole.", "In the model this order is stable against every small turn, so no spiral, canting or other order lies lower.", "The magnons are from linear spin-wave theory without anisotropy. Their stiffness is the geometric mean of three principal values that run from 0.26 to 0.42 meV Å².", "The response is on a k-mesh of 180 points, with a smearing of 0.05 eV.", "The remaining notes are on the crystal's structure and ground state.", "Another structure of this formula, one built by analogy with a form of SrAs₂O₆, in space group P6_3/mcm, lies 6 meV per atom below the crystal.", "The magnetic order is undecided, since the lowest states are too close to rank with confidence.", "r²SCAN puts europium's filled 4f states too high, which often closes a gap, and then makes its magnetic order unreliable. In that functional the crystal's electrons nearly fill whole bands, so the real one may well be a semiconductor."]}, "run_times": {"this_property": ["r²SCAN+U single point (9 atoms, 144 k-points, spin-polarised, light settings): 20 s on 4 vCPUs (Intel Xeon).", "r²SCAN+U single point with exchange couplings (9 atoms, 180 k-points, spin-polarised): 3.1 min on 4 vCPUs (Intel Xeon).", "UppASD, classical Heisenberg Monte Carlo temperature scan with the model's ground state and spin waves (1 spin and 47 couplings per cell, supercells of some thousands of spins): 2.5 min on 2 vCPUs (AMD EPYC).", "Together these used 19 vCPU-minutes."]}}